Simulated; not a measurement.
{"formula": "TlPbDyBr6", "space_group": "P-31c", "property": "refractive index and optical absorption", "method": {"name": "r²SCAN+rVV10 by independent particles, moved to HSE06's gap, without excitons, local fields, phonons or spin–orbit coupling", "program": "our DFT code", "known_error": "We have no test with 4f electrons held in the core, and in our tests on 54 other crystals with direct gaps over 1.2 eV, it missed the refractive index measured below the gap by 3% on average."}, "notes": ["If p, d or f levels of Tl and Pb form a band edge, spin–orbit coupling mixes them, which can shrink the spread between polarisations. The 4f electrons of Dy are held in the core, so every transition from or to them is missing, and the real crystal can absorb light below these onsets.", "The onsets share the error of HSE06's gap. In our tests on ten halides of Tl or Pb, HSE06 without spin–orbit coupling missed the measured gap by 0.3 eV on average, either way.", "In our tests on five halides of Tl or Pb, HSE06's gap with the coupling was 0.4 to 1.0 eV narrower than the measured one.", "The remaining notes are on the crystal's structure and ground state.", "Dy is calculated as trivalent, with its 4f electrons held in the core, so their moment and levels are left out. Its PAW file is pslibrary's, regenerated with an added f projector that was set by agreement with VASP.", "The gap in r²SCAN+rVV10 is usually too narrow, but the 4f levels that are left out, above all Pr's and Tb's, can really lie inside a wide gap, and make the real one narrower still.", "With spin–orbit coupling a gap in r²SCAN+rVV10 is usually too narrow, so it needn't be nearer the real one than the gap without.", "The ground state's values with spin–orbit coupling are our DFT code's without it, plus the changes that VASP finds in r²SCAN, since our DFT code can't add it with our PAW files that hold 4f electrons in the core."], "caution": "Some of these results are doubtful; see the notes after them.", "values": {"refractive_index_at_long_wavelengths": 2.0, "electronic_permittivity": 4.0, "refractive_index_at_589_nm": 2.08, "refractive_index_at_589_nm_by_polarisation": {"across c": 2.09, "along c": 2.04}, "birefringence_at_long_wavelengths": 0.048, "birefringence_at_589_nm": 0.056, "abbe_number": 18, "onset_of_direct_absorption_at_1_per_μm_eV": 4.41, "onset_above_band_gap_eV": 0.07, "onset_of_direct_absorption_at_10_per_μm_eV": 4.78, "direct_absorption_at_589_nm_per_μm": 0, "efficiency_of_an_ideal_solar_cell_0.5_μm_thick_by_direct_absorption_percent": 0.0}, "structure": {"cell": {"a": 7.552, "c": 13.43}, "sites": [["Tl", "2b", 0, 0, 0], ["Pb", "2c", "1/3", "2/3", 0.25], ["Dy", "2d", "2/3", "1/3", 0.25], ["Br", "12i", 0.0225, 0.3784, 0.6284]], "relaxed_in": "r²SCAN+rVV10", "starting_structure": "a calculated one from the Alexandria database"}, "ground_state": {"method": "r²SCAN+rVV10", "program": "our DFT code", "energy_above_hull_meV_per_atom": 30, "magnetic_order_without_4f_moments": "none"}, "notes_on_the_results": {"notes": ["Every transition is moved up by 0.45 eV, which makes the least direct gap 4.34 eV, as in HSE06. That is also its band gap.", "The transition across r²SCAN+rVV10's least direct gap, at Γ, is allowed: its Kane energy 2|p|²/m is 1.42 eV, as a mean over polarisations (0.00 across c and 4.3 along c).", "Some polarisation reaches 1 per μm at 4.34 eV, and at 4.62 eV all of them do, a spread of 0.28 eV. By axis, it is first reached at 4.62 eV across c and 4.34 eV along c.", "Up to 11 eV, the mean ε₂, smoothed by 0.1 eV, has peaks of 8.0 at 5.1 eV, 7.3 at 5.9 eV and 3.3 at 9.0 eV.", "Spin–orbit coupling, which is left out, narrows the least direct gap by an estimated 0.68 eV, and may move the onsets by as much.", "The remaining notes are on the crystal's structure and ground state.", "The ground state's band edges weren't searched for again with spin–orbit coupling, so its gap with that may be too wide."]}, "run_times": {"this_property": ["Our DFT code, HSE06 single point with band energies (18 atoms, 12 k-points, bands at 3 k-points): 90 s on 16 vCPUs (AMD EPYC).", "Our DFT code, r²SCAN+rVV10 single point with independent-particle optics (18 atoms, 48 k-points, 202 bands, k·p interpolation between the k-points): 3.2 min on 4 vCPUs (Intel Xeon).", "Our DFT code, r²SCAN+rVV10 single point with independent-particle optics (18 atoms, 48 k-points, 1 k-point for the optics, 62 empty bands): 86 s on 4 vCPUs (Intel Xeon).", "Together these used 42 vCPU-minutes."]}}